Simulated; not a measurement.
{"formula": "TaSe4", "space_group": "P4/mcc", "property": "plasma frequency and Fermi velocity", "method": {"name": "r²SCAN", "program": "The DFT code and BoltzTraP2 26.3.1", "known_error": "In our tests on 28 metals, its plasma frequencies missed the measured ones by 13% in the median and were mostly too high, most of all in the magnets Fe and FeSn, at 1.7 and 2.6 times the measured."}, "notes": ["BoltzTraP2 interpolated the bands from 100 irreducible k-points. The sums over the Fermi surface are at 300 K, without spin–orbit coupling. The plasma frequency is Drude's, unscreened. All electrons are taken to have one mean free path λ, which isn't calculated. Correlations that make electrons heavier are left out."], "values": {"plasma_frequency_eV": 2.88, "rms_fermi_velocity_1e5_m_per_s": 5.54, "resistivity_times_mean_free_path_1e-16_ohm_m2": 33.5, "lowest_plasma_frequency_eV": 2.27, "highest_plasma_frequency_eV": 3.82, "resistivity_times_mean_free_path_along_best_axis_1e-16_ohm_m2": 17.9, "resistivity_times_mean_free_path_along_worst_axis_1e-16_ohm_m2": 59.8}, "structure": {"cell": {"a": 5.968, "c": 6.433}, "sites": [["Ta", "2a", 0, 0, 0.25], ["Se", "8m", 0.1338, 0.3333, 0]], "relaxed_in": "r²SCAN", "starting_structure": "a calculated one, made by putting other elements into a structure from the Materials Project or the Crystallography Open Database and relaxing it with the learned potential PET-OMat"}, "ground_state": {"method": "r²SCAN", "program": "dft", "energy_above_hull_meV_per_atom": 46, "magnetic_order": "none"}, "notes_on_the_results": {"notes": ["The plasma frequency is 2.27 eV in the ab plane and 3.82 along c, with a root mean square of 2.88.", "The resistivity times λ is 59.8 × 10⁻¹⁶ Ω m² in the ab plane and 17.9 along c, with a harmonic mean of 33.5."]}, "run_times": {"this_property": ["r²SCAN single point with band energies (10 atoms, 192 k-points, bands at 45 k-points): 15 s on 4 vCPUs (AMD EPYC).", "r²SCAN single point with band energies, 2 runs (10 atoms, 192 k-points): 8 s (bands at 100 k-points) and 14 s (bands at 320 k-points) on 16 vCPUs (AMD EPYC).", "BoltzTraP2, band interpolation and Boltzmann transport, 2 runs (10 atoms, 3 bands): 3 s (45 irreducible k-points) and 3 s (100 irreducible k-points) on 4 vCPUs (AMD EPYC).", "Together these used 7.3 vCPU-minutes."]}}